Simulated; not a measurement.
{"material": "LaSi on ZnTe(001)", "family": "semiconductors under one contact", "design": {"semiconductor": "ZnTe", "face": "(001)", "contact": "LaSi"}, "name": "LaSi on ZnTe(001)", "semiconductor": "ZnTe", "semiconductor_face": "(001)", "contact": "LaSi", "contact_structure": "FeB type", "contact_space_group": "Pnma", "spin": "none, so any magnetic order is left out", "terminating_element": null, "segregated_element": null, "method": "Periodic cells of alternating semiconductor and contact, each with two interfaces and its own orientation of the contact, which takes the strain. The learned potential PET-MAD chose each cell's endings and arrangement. Our DFT code then relaxed all but the semiconductor's middle in r²SCAN (PAW, 480 eV). A barrier joins r²SCAN's Fermi level to the bulk's HSE06 band edges through the electrostatic potential in that middle, with spin–orbit coupling in the valence edge. It and the interface energy are means of the cell's two interfaces. The interface energy is against the bulk semiconductor and the strained contact, whose strain energy is the learned potential's, at the chemical potentials given, which are in the middle of any range that is left free, and against the pure element for any added atoms. That with no reservoir has each cell at the potentials that favour it least, of those that the two crystals allow. A relaxation has settled once its forces are under 0.12 eV/Å and the next step promises under 0.03 eV, or once they are under 0.35 eV/Å and two steps have gained under 0.03 eV.", "check_against_measurements": {"summary": "The calculated electron barriers were compared with 84 published values, for cleanly laid metals and a few silicides on 16 semiconductors, and their difference between two semiconductors under one contact was 0.42 eV off (root mean square), or 0.38 eV without two partly finished cases. Diamond, SiC, GaN and ZnO were then set aside, as their barriers had been 0.6 to 1.2 eV off in separate checks of changing the contact, and on the other eleven it was 0.30 eV off, against 0.58 eV for predicting none, with barriers that were 0.16 eV too low on average, and nearly 0.4 eV on ZnS, ZnTe and CdTe. The difference between two contacts on one III–V crystal was worse than predicting none, and so was that between two nitrides or other such compounds on Si or Ge. On Ge, counting a later comparison, six of the seven contacts that were calculated under 0.35 eV measure 0.49 to 0.60. The ordered alloys, InAs, GaSb, AlSb, AlP, BP, BAs, BeTe, CdSe, the polar faces of CdS, compound contacts on any of these but Si and Ge, hole barriers, interface energies and the effect of changing the face are unchecked.", "properties": {"electron barrier": {"bar": "missed, with an error in a change of 0.42 eV, against a bar of 0.40 and 1.50 for predicting no change, once two partly finished cases are counted", "least_change_taken_as_resolved": "0.45 eV"}}, "failed": {"a barrier's change between two contacts on one III–V crystal": "an error in a change of 0.22 eV, against a bar of 0.40 and 0.17 for predicting no change", "a barrier's change between two nitrides or other such compounds on Si or Ge": "an error in a change of 0.36 eV, against a bar of 0.40 and 0.26 for predicting no change"}}, "notes": ["every interface is clean and at 0 K; the search lets the outer 3 to 4 Å of each crystal mix, which for a reactive metal can take up most or all of the contact, as that may be only 11 Å thick", "the search is short and can miss the lowest arrangement, and the barriers have no image lowering or band bending", "the k-mesh is shifted to leave out the zone's centre, so states at a band's very edge aren't sampled; a negative barrier means that the Fermi level lies in the band, and its size is rough", "VASP supplied the band edges' small steps from the k-mesh to the true extrema, and the spin–orbit shift"], "caution": "Some of these results are doubtful; see the notes after them.", "electron_barrier_eV": 0.92, "hole_barrier_eV": 1.04, "hse06_band_gap_eV": 1.96, "interface_energy_J_per_m2": -0.89, "interface_energy_with_no_reservoir_J_per_m2": 0.16, "values_are": "means over the cells", "cells_without_a_result": 0, "barrier_standard_error_eV": 0.22, "barrier_standard_error_is": "from the difference between a cell's two interfaces", "chemical_potentials_against_the_elements_eV": {"Zn": -0.57, "Te": -0.57, "La": -0.8, "Si": -0.8}, "cells": [{"contact_face": "(100)", "contact_strains_percent": [1.6, 0.7], "area_angstrom2": 74.8, "formula": "La26Si18Te38Zn32", "electron_barrier_eV": 0.92, "hole_barrier_eV": 1.04, "interface_energy_J_per_m2": -0.89, "rough_electron_barriers_at_the_semiconductors_upper_and_lower_faces_from_the_field_in_its_middle_eV": [0.7, 1.13], "k_mesh": [4, 2, 1], "largest_force_eV_per_angstrom": 0.051, "relaxation_settled": true, "thickest_mixed_layer_angstrom": 2.4, "contact_atoms": 44, "contact_atoms_over_3.6_angstrom_from_the_semiconductors": 30, "structure_from_the_learned_potential": {"lattice_angstrom": [[4.324, 4.324, 0.0], [-8.647, 8.647, 0.0], [-1.647, 2.999, 43.545]], "species": ["Si", "Si", "Si", "Si", "Si", "Si", "La", "La", "La", "La", "La", "La", "Te", "Te", "Te", "Te", "Zn", "Te", "La", "Zn", "Zn", "Zn", "Te", "Te", "Te", "Te", "Zn", "Zn", "Zn", "Zn", "Te", "Te", "Te", "Te", "Zn", "Zn", "Zn", "Zn", "Te", "Te", "Te", "Te", "Zn", "Zn", "Zn", "Zn", "Te", "Te", "Te", "Te", "Zn", "Zn", "Zn", "Zn", "Te", "Te", "Te", "Te", "Zn", "Zn", "Zn", "Zn", "Te", "Te", "Te", "Te", "Zn", "Zn", "Zn", "Zn", "Te", "Te", "Te", "Te", "Zn", "Zn", "Zn", "La", "Te", "Te", "Zn", "Te", "Te", "Te", "La", "La", "La", "La", "La", "La", "Si", "Si", "Si", "Si", "Si", "Si", "La", "La", "La", "La", "La", "La", "Si", "Si", "Si", "Si", "Si", "Si", "La", "La", "La", "La", "La", "La"], "cartesian_positions_angstrom": [[-3.471, 5.506, -18.794], [-0.547, 2.605, -18.769], [-6.335, 8.382, -18.716], [-1.105, 4.994, -18.155], [-3.957, 7.878, -18.073], [1.84, 2.115, -18.058], [1.058, 7.143, -17.299], [-1.788, 10.003, -17.202], [3.969, 4.277, -17.164], [0.277, 3.559, -15.765], [-2.582, 6.344, -15.696], [-5.454, 9.224, -15.6], [-0.388, 8.45, -14.807], [2.401, 5.778, -14.776], [-3.243, 11.332, -14.716], [1.691, 2.318, -13.264], [-1.601, 4.433, -13.212], [-4.04, 7.523, -13.058], [4.054, 4.386, -12.376], [-3.727, 9.941, -11.872], [-2.623, 6.572, -11.088], [-5.787, 10.691, -10.743], [-2.168, 4.178, -10.247], [-6.556, 8.399, -9.884], [-2.109, 8.778, -9.901], [2.185, 4.419, -9.823], [-0.136, 4.345, -8.495], [-4.227, 4.307, -8.463], [-4.28, 8.614, -8.383], [-8.628, 8.686, -8.279], [-0.01, 2.242, -6.868], [-0.001, 6.483, -6.926], [-4.298, 6.445, -6.885], [-4.335, 10.784, -6.853], [-2.162, 10.809, -5.35], [2.162, 2.162, -5.35], [2.162, 6.486, -5.35], [-2.162, 6.486, -5.35], [-6.486, 8.647, -3.822], [2.162, 4.324, -3.822], [-2.162, 4.324, -3.822], [-2.162, 8.647, -3.822], [0.0, 8.647, -2.293], [-4.324, 8.647, -2.293], [4.324, 4.324, -2.293], [0.0, 4.324, -2.293], [-4.324, 6.486, -0.764], [-4.324, 10.809, -0.764], [0.0, 2.162, -0.764], [0.0, 6.486, -0.764], [2.162, 6.486, 0.764], [-2.162, 6.486, 0.764], [-2.162, 10.809, 0.764], [2.162, 2.162, 0.764], [-2.162, 4.324, 2.293], [-2.162, 8.647, 2.293], [-6.486, 8.647, 2.293], [2.162, 4.324, 2.293], [4.324, 4.324, 3.822], [0.0, 4.324, 3.822], [0.0, 8.647, 3.822], [-4.324, 8.647, 3.822], [0.0, 2.162, 5.35], [0.0, 6.486, 5.35], [-4.324, 6.486, 5.35], [-4.324, 10.809, 5.35], [-2.163, 10.791, 6.897], [2.163, 2.166, 6.942], [2.177, 6.404, 6.758], [-2.175, 6.589, 6.842], [-2.214, 4.268, 8.165], [-2.214, 8.655, 8.501], [-6.56, 8.612, 8.527], [2.178, 4.456, 8.516], [-0.188, 4.319, 9.768], [-4.419, 8.801, 10.087], [-0.036, 0.37, 10.136], [0.17, 7.988, 10.645], [0.602, 2.54, 11.435], [-2.04, 5.85, 11.462], [-3.985, 9.608, 12.297], [-4.392, 12.182, 12.808], [-1.363, 9.41, 13.005], [1.436, 6.331, 13.068], [-0.747, 4.196, 13.982], [-6.529, 9.957, 14.002], [-3.533, 7.136, 14.036], [-3.005, 10.665, 15.42], [2.819, 4.836, 15.471], [-0.053, 7.792, 15.521], [0.627, 2.679, 16.368], [-2.222, 5.598, 16.381], [-5.15, 8.442, 16.392], [-5.636, 10.827, 17.01], [0.159, 5.088, 17.026], [-2.745, 8.015, 17.026], [-1.938, 3.003, 18.251], [-4.828, 5.89, 18.244], [-7.723, 8.751, 18.24], [1.625, 3.689, 19.42], [-1.246, 6.587, 19.417], [-4.142, 9.463, 19.424], [-0.564, 1.503, 20.648], [-3.432, 4.385, 20.648], [-6.328, 7.279, 20.64], [1.365, 6.304, 21.189], [-1.51, 9.203, 21.174], [-4.413, 12.082, 21.181], [-0.802, 4.125, 22.405], [-3.688, 7.018, 22.376], [-6.592, 9.912, 22.396], [2.766, 4.834, 23.596], [-0.111, 7.711, 23.572], [-3.02, 10.598, 23.553]]}, "structure_relaxed_in_r2scan": {"lattice_angstrom": [[4.324, 4.324, 0.0], [-8.647, 8.647, 0.0], [-1.65, 2.986, 43.714]], "species": ["Si", "Si", "Si", "Si", "Si", "Si", "La", "La", "La", "La", "La", "La", "Te", "Te", "Te", "Te", "Zn", "Te", "La", "Zn", "Zn", "Zn", "Te", "Te", "Te", "Te", "Zn", "Zn", "Zn", "Zn", "Te", "Te", "Te", "Te", "Zn", "Zn", "Zn", "Zn", "Te", "Te", "Te", "Te", "Zn", "Zn", "Zn", "Zn", "Te", "Te", "Te", "Te", "Zn", "Zn", "Zn", "Zn", "Te", "Te", "Te", "Te", "Zn", "Zn", "Zn", "Zn", "Te", "Te", "Te", "Te", "Zn", "Zn", "Zn", "Zn", "Te", "Te", "Te", "Te", "Zn", "Zn", "Zn", "La", "Te", "Te", "Zn", "Te", "Te", "Te", "La", "La", "La", "La", "La", "La", "Si", "Si", "Si", "Si", "Si", "Si", "La", "La", "La", "La", "La", "La", "Si", "Si", "Si", "Si", "Si", "Si", "La", "La", "La", "La", "La", "La"], "cartesian_positions_angstrom": [[-3.499, 5.473, -18.826], [-0.572, 2.568, -18.798], [-6.365, 8.358, -18.761], [-1.083, 5.022, -18.169], [-3.933, 7.883, -18.111], [1.852, 2.14, -18.109], [1.051, 7.127, -17.266], [-1.813, 9.985, -17.196], [3.965, 4.256, -17.135], [0.281, 3.573, -15.767], [-2.566, 6.357, -15.691], [-5.468, 9.225, -15.635], [-0.371, 8.5, -14.781], [2.447, 5.779, -14.74], [-3.225, 11.32, -14.688], [1.726, 2.321, -13.258], [-1.672, 4.417, -13.244], [-4.052, 7.568, -13.054], [4.119, 4.381, -12.331], [-3.721, 9.925, -11.827], [-2.614, 6.576, -11.112], [-5.775, 10.688, -10.736], [-2.188, 4.196, -10.215], [-6.548, 8.395, -9.874], [-2.099, 8.766, -9.879], [2.167, 4.425, -9.829], [-0.139, 4.344, -8.495], [-4.218, 4.304, -8.434], [-4.277, 8.615, -8.377], [-8.642, 8.689, -8.306], [-0.01, 2.231, -6.865], [-0.002, 6.474, -6.905], [-4.3, 6.451, -6.868], [-4.336, 10.793, -6.85], [-2.162, 10.809, -5.35], [2.162, 2.162, -5.35], [2.162, 6.486, -5.35], [-2.162, 6.486, -5.35], [-6.486, 8.647, -3.822], [2.162, 4.324, -3.822], [-2.162, 4.324, -3.822], [-2.162, 8.647, -3.822], [0.0, 8.647, -2.293], [-4.324, 8.647, -2.293], [4.324, 4.324, -2.293], [0.0, 4.324, -2.293], [-4.324, 6.486, -0.764], [-4.324, 10.809, -0.764], [0.0, 2.162, -0.764], [0.0, 6.486, -0.764], [2.162, 6.486, 0.764], [-2.162, 6.486, 0.764], [-2.162, 10.809, 0.764], [2.162, 2.162, 0.764], [-2.162, 4.324, 2.293], [-2.162, 8.647, 2.293], [-6.486, 8.647, 2.293], [2.162, 4.324, 2.293], [4.324, 4.324, 3.822], [0.0, 4.324, 3.822], [0.0, 8.647, 3.822], [-4.324, 8.647, 3.822], [0.0, 2.162, 5.35], [0.0, 6.486, 5.35], [-4.324, 6.486, 5.35], [-4.324, 10.809, 5.35], [-2.163, 10.808, 6.908], [2.158, 2.155, 6.957], [2.176, 6.402, 6.765], [-2.171, 6.62, 6.846], [-2.225, 4.285, 8.118], [-2.203, 8.674, 8.482], [-6.569, 8.619, 8.537], [2.143, 4.465, 8.517], [-0.248, 4.298, 9.777], [-4.405, 8.859, 10.089], [-0.066, 0.404, 10.147], [0.211, 7.947, 10.611], [0.652, 2.562, 11.417], [-2.045, 5.862, 11.399], [-3.911, 9.662, 12.288], [-4.431, 12.214, 12.755], [-1.292, 9.411, 12.948], [1.459, 6.327, 13.02], [-0.728, 4.21, 13.943], [-6.462, 9.895, 13.986], [-3.534, 7.193, 14.02], [-3.014, 10.649, 15.352], [2.858, 4.831, 15.431], [-0.026, 7.802, 15.46], [0.634, 2.668, 16.365], [-2.224, 5.603, 16.376], [-5.16, 8.408, 16.412], [-5.605, 10.844, 17.035], [0.219, 5.121, 17.036], [-2.702, 8.046, 17.041], [-1.952, 2.993, 18.273], [-4.816, 5.856, 18.282], [-7.742, 8.724, 18.273], [1.617, 3.666, 19.463], [-1.249, 6.564, 19.466], [-4.149, 9.439, 19.469], [-0.529, 1.54, 20.711], [-3.383, 4.41, 20.716], [-6.284, 7.303, 20.703], [1.344, 6.273, 21.25], [-1.531, 9.164, 21.238], [-4.438, 12.043, 21.246], [-0.787, 4.127, 22.505], [-3.671, 7.016, 22.475], [-6.583, 9.911, 22.489], [2.792, 4.831, 23.692], [-0.102, 7.723, 23.676], [-3.001, 10.592, 23.638]]}}], "notes_on_the_results": {"notes": ["in cell 1 the two interfaces together are rich in the semiconductor's anions, as the search could choose among a face's endings and add atoms; a real contact with fewer to draw on could have another barrier", "in its cell the two crystals have mixed, so the interface isn't abrupt: the barrier there is that of the mixed layer found, and not of the contact's own crystal and face, and the interface energy includes the heat of that reaction, as far as this thin cell and short search let it go", "the search could add or remove atoms at the chemical potentials given, as if from a reservoir, and the interface energy includes what that gained; had the two crystals been their only source, with pure elements left over, the same cells would give 0.16 J/m², or less if those elements reacted in turn", "the calculated gap is 0.2 to 0.4 eV narrower than the measured one"]}, "run_times": ["structure search with the learned potential PET-MAD (114 atoms): 780 s on 16 vCPUs (AMD EPYC).", "r²SCAN relaxation in our DFT code (114 atoms): 165 s on 16 vCPUs (AMD EPYC).", "r²SCAN single point in our DFT code (114 atoms): 416 s on 16 vCPUs (AMD EPYC)."]}